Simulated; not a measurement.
{"formula": "NH4La(C2O4)(SO4)·H2O", "space_group": "P2_1/c", "property": "relaxed structure and formation energy", "method": {"name": "r²SCAN+rVV10", "program": "dft", "known_error": "On molecular and organic crystals with hydrogen in our tests, none with a Hubbard U, it put 14 formation energies 0.1 eV per atom below their measured enthalpies, and made volumes 5% too small, on average. Its competing phases and elements may have used any of our builds. Put on one zero, their energies agreed within 0.13 meV per atom in nine of ten, but about one magnetic run in fifty ended in another state."}, "notes": ["DFT took every step of the relaxation. No distortion of lower symmetry was looked for, except any that an order of spins or orbitals brings, so the crystal may be unstable against one.", "The hull is built from a list of measured and predicted phases of these elements, in the same method. Most of those were relaxed by a learned potential and then loosely by DFT, which in a few left the potential's cell as it was.", "The formation energy leaves out zero-point energy, which matters with so much hydrogen, and in our tests those of compounds rich in N–H bonds lay 0.06 to 0.19 eV per atom below their measured enthalpies.", "A label such as H1 counts that element's sites, in the structure's order.", "Our list of phases has no other structure of this formula, so none was compared.", "The gap in r²SCAN+rVV10 is typically 20 to 30% too narrow, by our tests."], "caution": "Some of these results are doubtful; see the notes after them.", "values": {"formation_energy_eV_per_atom": -1.508, "energy_above_hull_meV_per_atom": 24, "cohesive_energy_eV_per_atom": 4.87, "band_gap_eV": 3.93, "gap_is_direct": true, "least_direct_gap_eV": 3.93, "density_g_per_cm3": 2.93, "volume_Å3_per_atom": 10.18, "magnetic_order": "none", "dimensions_of_bonding": 3, "is_polar": false, "nearest_neighbours_Å": {"H–O": 0.98, "N–H": 1.02, "C–O": 1.25, "S–O": 1.47, "La–O": 2.45}, "neighbours": {"N": "4 H (1 at 1.02, 2 at 1.03 and 1 at 1.04 Å)", "H1 and H4": "1 N at 1.02 to 1.03 Å, facing 1 O at 2.11 to 2.19 Å (N–H···O 140 to 141°)", "H2": "1 O at 0.98 Å, facing 1 O at 1.79 Å (O–H···O 164°)", "H3 and H5": "1 N at 1.03 to 1.04 Å, facing 1 O at 1.77 to 1.97 Å (N–H···O 159 to 162°)", "H6": "1 O at 0.98 Å, facing 1 O at 1.73 Å (O–H···O 170°)", "La": "8 O at 2.45 to 2.56 Å", "C1 and C2": "2 O at 1.25 to 1.26 Å (126° apart) and 1 C at 1.54 Å", "S": "4 O (1 at 1.47, 2 at 1.48 and 1 at 1.49 Å)", "O1, O4 and O9": "1 S at 1.48 to 1.49 Å and 1 La at 2.45 Å", "O2": "2 H at 0.98 Å (106° apart) and 1 La at 2.49 Å", "O3, O5, O7 and O8": "1 C at 1.25 to 1.26 Å and 1 La at 2.53 to 2.56 Å", "O6": "1 S at 1.47 Å"}, "lowest_mixture_of_other_formulas": [{"formula": "NH4La(SO4)2", "space_group": "P2_1/m", "share_of_atoms": 0.4, "formation_energy_eV_per_atom": -1.716, "structure_is_from": "the Materials Project"}, {"formula": "NH4HCO3", "space_group": "Pccn", "share_of_atoms": 0.25, "formation_energy_eV_per_atom": -0.965, "structure_is_from": "the Materials Project"}, {"formula": "La2(CO3)3", "space_group": "I2_13", "share_of_atoms": 0.175, "formation_energy_eV_per_atom": -2.474, "structure_is_from": "our own calculations"}, {"formula": "H2O", "space_group": "R-3", "share_of_atoms": 0.113, "formation_energy_eV_per_atom": -1.067, "structure_is_from": "the Materials Project"}, {"formula": "CO2", "space_group": "Pa-3", "share_of_atoms": 0.037, "formation_energy_eV_per_atom": -1.384, "structure_is_from": "the Materials Project"}, {"formula": "C", "share_of_atoms": 0.025}], "energy_above_that_mixture_meV_per_atom": 24, "lower_form_from_a_second_start": {"space_group": "P2_1/c", "cell": {"a": 6.82, "b": 8.203, "c": 15.129, "beta": 109.99}, "sites": [["N", "4e", 0.0083, 0.1269, 0.2863], ["H", "4e", 0.1104, 0.6169, 0.2769], ["H", "4e", 0.0403, 0.0532, 0.9208], ["H", "4e", 0.0566, 0.6371, 0.1619], ["H", "4e", 0.102, 0.0254, 0.2992], ["H", "4e", 0.0995, 0.226, 0.2853], ["H", "4e", 0.2649, 0.0398, 0.9166], ["La", "4e", 0.3446, 0.2214, 0.5839], ["C", "4e", 0.3471, 0.5518, 0.7133], ["C", "4e", 0.4333, 0.0571, 0.794], ["S", "4e", 0.2456, 0.6445, 0.0064], ["O", "4e", 0.0377, 0.7158, 0.9592], ["O", "4e", 0.1761, 0.107, 0.9409], ["O", "4e", 0.2122, 0.0277, 0.1505], ["O", "4e", 0.2692, 0.4926, -0.0429], ["O", "4e", 0.3053, 0.1582, 0.7446], ["O", "4e", 0.271, 0.5958, 0.1046], ["O", "4e", 0.3217, 0.623, 0.7819], ["O", "4e", 0.3981, 0.5458, 0.3486], ["O", "4e", 0.4067, 0.7633, 1.0052]]}}, "structure": {"cell": {"a": 6.765, "b": 8.737, "c": 14.892, "beta": 112.23}, "sites": [["N", "4e", 0.0263, 0.1438, 0.2944], ["H", "4e", 0.0756, 0.6098, 0.2728], ["H", "4e", 0.0289, 0.0394, 0.9115], ["H", "4e", 0.0659, 0.6706, 0.1658], ["H", "4e", 0.1282, 0.0555, 0.3267], ["H", "4e", 0.1121, 0.236, 0.2862], ["H", "4e", 0.2592, 0.0348, 0.9107], ["La", "4e", 0.329, 0.2415, 0.5816], ["C", "4e", 0.3641, 0.5375, 0.7281], ["C", "4e", 0.4202, 0.045, 0.7846], ["S", "4e", 0.2581, 0.6677, 0.0246], ["O", "4e", 0.0581, 0.7422, 0.96], ["O", "4e", 0.167, 0.0912, 0.9367], ["O", "4e", 0.2208, 0.0404, 0.1659], ["O", "4e", 0.251, 0.5037, -0.0042], ["O", "4e", 0.2826, 0.1373, 0.7334], ["O", "4e", 0.2818, 0.6792, 0.1267], ["O", "4e", 0.348, 0.6048, 0.7992], ["O", "4e", 0.3976, 0.5459, 0.3459], ["O", "4e", 0.4408, 0.7443, 1.0118]], "relaxed_in": "r²SCAN+rVV10", "before_relaxation": {"source": "a calculated one from the Materials Project", "space_group": "P2_1/c", "cell": {"a": 6.732, "b": 9.085, "c": 15.443, "beta": 111.47}, "sites": [["N", "4e", 0.0315, 0.1509, 0.3103], ["H", "4e", 0.0419, 0.6322, 0.2599], ["H", "4e", 0.0516, 0.0346, 0.9267], ["H", "4e", 0.0816, 0.6885, 0.1624], ["H", "4e", 0.0944, 0.053, 0.3422], ["H", "4e", 0.153, 0.2252, 0.3202], ["H", "4e", 0.2798, 0.0315, 0.9229], ["La", "4e", 0.338, 0.2358, 0.5907], ["C", "4e", 0.3619, 0.5259, 0.7295], ["C", "4e", 0.419, 0.0325, 0.7822], ["S", "4e", 0.2572, 0.665, 0.0236], ["O", "4e", 0.0496, 0.7288, 0.9616], ["O", "4e", 0.1906, 0.0842, 0.9515], ["O", "4e", 0.2197, 0.0553, 0.1729], ["O", "4e", 0.254, 0.5024, 0.0067], ["O", "4e", 0.2805, 0.1203, 0.7308], ["O", "4e", 0.2929, 0.6957, 0.1222], ["O", "4e", 0.3424, 0.6001, 0.7955], ["O", "4e", 0.3935, 0.5532, 0.3427], ["O", "4e", 0.4313, 0.7331, 0.9993]]}}, "notes_on_the_results": {"notes": ["Through its 8 O, La shares corners with 3 S. Through its 4 O, S shares corners with 3 La. That count leaves out N and C.", "Started from a learned potential's guess instead, DFT relaxes the crystal into another form, with space group P2_1/c and 9.94 Å³ per atom, which is 5 meV per atom lower, and which the energy above the hull doesn't count.", "Neighbours in that form: N has 4 H (1 at 1.02 and 3 at 1.03 Å). H1, H3 and H5 have 1 N at 1.02 to 1.03 Å, and face 1 O at 1.96 to 1.98 Å (N–H···O 149 to 154°). H2 has 1 O at 0.98 Å, and faces 1 O at 1.82 Å (O–H···O 163°). H4 has 1 N at 1.03 Å, and faces 1 O at 2.02 Å (N–H···O 155°). H6 has 1 O at 0.98 Å, and faces 1 O at 1.74 Å (O–H···O 165°). La has 9 O at 2.46 to 2.69 Å [1 more O at 3.46 Å]. C1 and C2 have 2 O at 1.25 to 1.26 Å (126 to 127° apart) and 1 C at 1.54 Å. S has 4 O (2 at 1.47 and 2 at 1.49 Å). O1, O4, O6 and O9 have 1 S at 1.47 to 1.49 Å and 1 La at 2.46 to 2.69 Å. O2 has 2 H at 0.98 Å (106° apart) and 1 La at 2.51 Å. O3, O5, O7 and O8 have 1 C at 1.25 to 1.26 Å and 1 La at 2.56 to 2.61 Å.", "The other values and the later notes are of the crystal, and not of that form.", "The formation energy is relative to N₂ molecules, H₂ molecules, double hcp La, graphite, orthorhombic S₈ and O₂ molecules.", "No moments survive from a start with parallel spins.", "The band gap is direct, at Γ. The valence bands are as high at a point near k = (0.5, 0.42, 0), to within 0.01 eV. Here k is in the reciprocal axes of the conventional cell."]}, "run_times": {"relaxation_and_ground_state": ["The learned potential PET-MAD, first guess at the structure, which DFT may not use (80 atoms): 33 s on 4 vCPUs (Intel Xeon).", "r²SCAN+rVV10 single point, 2 runs (80 atoms, 12 k-points, spin-polarised): 20 to 21 s each on 16 vCPUs (AMD EPYC).", "r²SCAN+rVV10 relaxation, 6 runs (80 atoms): from 22 s (12 k-points, 5 steps) to 36 s (12 k-points, 12 steps) on 16 vCPUs (AMD EPYC), summing to 2.7 min.", "r²SCAN+rVV10 single point with band energies, 2 runs (80 atoms, 12 k-points): 17 s (bands at 27 k-points) and 35 s (bands at 56 k-points) on 16 vCPUs (AMD EPYC).", "Together these used 70 vCPU-minutes."]}}